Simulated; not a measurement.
{"formula": "NaV3Cl8", "space_group": "R-3m", "property": "electric field gradients and quadrupole couplings", "method": {"name": "r²SCAN+U+rVV10 (U = 1 eV on V)", "program": "dft", "known_error": "In our tests on 74 crystals, none a known magnet or with a U, 83 quadrupole couplings lay typically 10% from the measured ones, but small ones can be far off, and in four salts with nearly degenerate d orbitals Fe's Mössbauer splittings were mostly 1.6 to 3 times too large."}, "notes": ["The gradients are for atoms at rest. Vzz is the tensor's principal value of largest size. A coupling is the size of eQVzz/h, for the isotope's tabulated quadrupole moment Q (Stone, IAEA, INDC(NDS)-0833, 2021). A site's number counts its element's sites in the structure's order.", "The gradients are those of the magnetic state, whose order, uneven filling of the orbitals or slight distortion can give a site a gradient or an asymmetry that the structure's symmetry forbids. Where it makes a site's atoms differ, the largest is given. An NQR line leaves out the hyperfine field of that order, which would split it.", "The remaining notes are on the crystal's structure and ground state.", "r²SCAN+U+rVV10 can choose the wrong magnetic order, or give one to a crystal that really has none."], "caution": "Some of these results are doubtful; see the notes after them.", "structure": {"cell": {"a": 7.345, "c": 17.17}, "sites": [["Na", "3a", 0, 0, 0], ["V", "9e", 0.5, 0, 0], ["Cl", "6c", 0, 0, 0.2533], ["Cl", "18h", 0.1541, 0.8459, 0.5888]], "relaxed_in": "r²SCAN+U+rVV10 (U = 1 eV on V)", "starting_structure": "a calculated one from the Alexandria database"}, "values": {"sites": {"Na": {"Vzz_1e21_V_per_m2": 0.27, "asymmetry": 0.0, "isotope": "23Na", "quadrupole_coupling_size_MHz": 0.686, "highest_NQR_line_MHz": 0.343}, "V": {"Vzz_1e21_V_per_m2": -1.54, "asymmetry": 0.47, "isotope": "51V", "quadrupole_coupling_size_MHz": 1.93, "highest_NQR_line_MHz": 0.405}, "Cl1": {"Vzz_1e21_V_per_m2": -3.65, "asymmetry": 0.0, "Vzz_axis": "along c", "isotope": "35Cl", "quadrupole_coupling_size_MHz": 7.22, "highest_NQR_line_MHz": 3.61}, "Cl2": {"Vzz_1e21_V_per_m2": -6.26, "asymmetry": 0.8, "Vzz_axis": "towards a neighbouring Na", "isotope": "35Cl", "quadrupole_coupling_size_MHz": 12.4, "highest_NQR_line_MHz": 6.82}}}, "ground_state": {"method": "r²SCAN+U+rVV10", "program": "dft", "energy_above_hull_meV_per_atom": 17, "magnetic_order": "ferromagnetic", "kind_of_order_is_decided_in_this_method": false}, "notes_on_the_results": {"notes": ["By Löwdin's projections, Cl1's p orbital along the axis of Vzz holds 1.86 electrons, and the two across it 1.82 each on average; Cl2's p orbital along the axis of Vzz holds 1.91 electrons, and the two across it 1.81 each on average. These counts move charge from anions to cations, so they compare only between sites with like neighbours, and to about 0.03 electron. In our tests an imbalance of under 0.2 electron followed the gradient poorly.", "At Na and V, a coarser mesh of k-points may change the gradient by up to a quarter, or by 0.04 × 10²¹ V/m² where it is small.", "Where the asymmetry is near 1, Vzz's sign and axis say little.", "The remaining notes are on the crystal's structure and ground state.", "The crystal's relaxation began in space group C2/m with 12 atoms in the primitive cell, and ended within 0.03 Å of the higher symmetry of space group R-3m.", "The magnetic order is undecided, since the lowest states are too close to rank with confidence.", "The electrons with a U may settle in several states, and this is the lowest that a search found in this cell.", "The ground state's Fermi level lies about 0.2 eV below a gap of about 2.3 eV, with 1 hole between them for every 12 atoms.", "The crystal comes out as a metal with its U, which suits insulators: a U favours moments, and an order of charges or orbitals that would open a gap can be missed."]}, "run_times": {"this_property": ["r²SCAN+U+rVV10 single point with electric field gradients, 2 runs (12 atoms, spin-polarised): 1.7 min (7×7×7 k-mesh) and 1.8 min (9×9×9 k-mesh) on 16 vCPUs (Intel Xeon).", "r²SCAN+U+rVV10 single point (12 atoms, 384 k-points, spin-polarised): 82 s on 16 vCPUs (Intel Xeon).", "Together these used 78 vCPU-minutes."]}}